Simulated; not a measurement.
{"series": "On NiCl₂(10-14), one Ni atom takes one acac after another", "what_changes": "their number", "about": "These values are gathered from the members' own records, and the series may have further members that aren't given here. A pair of members is compared in the methods that have both. The methods disagree on it if two put it in opposite orders, each by more than any stated margin, and it's otherwise too close to tell if one is within that margin. Signs are counted likewise. A percentage is null where the mean size is within the margin. Agreement between methods doesn't show that they're right.", "quantities": [{"quantity": "the energy to take up the last ligand from its acid, in eV", "methods_and_checks": ["A model of a step in thermal atomic layer etching. Materials and reagents are varied systematically, so this pair needn't be a known or workable etch. Each value is the energy of its equation's right side less the left, so a large positive one is a very unfavourable step. What isn't in square brackets is a gas. Each gas is the one written molecule, though some would condense or form dimers, as those of Al and Ga do strongly. Plane-wave PAW DFT, with no zero-point terms. Learned potentials proposed the structures, r²SCAN+rVV10 converged them, and any other method is a single point on those. RPBE has no dispersion term, so can put a state that dispersion binds, as it does a large adsorbed molecule, far too high. This sort missed our check against the temperatures at which chlorosilanes and TiCl₄ begin to etch fluoride powders, which tests only an order. Over 17 cases, the energy of an atom's whole removal from one flat face in r²SCAN+rVV10 put 28 of 38 like pairs (74%) in the measured order, where the mark was 75% and chance gives 50%. Those cases rest on seven slabs, and no other ligand or sort of surface was tested. With two or more ligands on the atom, one search alone can miss a far lower form. "], "members": [{"member": "1", "note": "[surface] + Hacac → [Ni with 1 acac] + HCl. acac is acetylacetonate. HSE06-D3(BJ) is less sure here.", "r²SCAN+rVV10": 0.16, "HSE06-D3(BJ)": 0.29, "rev-vdW-DF2": 0.31, "RPBE": 0.84, "ωB97M-V": 0.07}, {"member": "2", "note": "[Ni with 1 acac] + Hacac → [Ni with 2 acac] + HCl. acac is acetylacetonate. HSE06-D3(BJ), RPBE and rev-vdW-DF2 are less sure here.", "r²SCAN+rVV10": 0.19, "HSE06-D3(BJ)": 0.33, "rev-vdW-DF2": 0.41, "RPBE": 1.37}], "agreement": {"margin": 0.03, "all methods but RPBE": {"on_each_member's_sign": {"agree": 2, "disagree": 0}, "on_each_pair's_order": {"agree": 0, "disagree": 0, "too_close_to_tell": 1}}, "all methods": {"on_each_member's_sign": {"agree": 2, "disagree": 0}, "on_each_pair's_order": {"agree": 0, "disagree": 0, "too_close_to_tell": 1}}, "HSE06-D3(BJ) against r²SCAN+rVV10": {"on_each_member's_sign": {"agree": 2, "disagree": 0}, "on_each_pair's_order": {"agree": 0, "disagree": 0, "too_close_to_tell": 1}, "mean_difference": 0.135, "mean_absolute_difference_as_percent_of_the_mean_size": 77.1, "mean_absolute_difference_in_changes_between_members_as_percent_of_their_mean_size": null}, "rev-vdW-DF2 against r²SCAN+rVV10": {"on_each_member's_sign": {"agree": 2, "disagree": 0}, "on_each_pair's_order": {"agree": 0, "disagree": 0, "too_close_to_tell": 1}, "mean_difference": 0.185, "mean_absolute_difference_as_percent_of_the_mean_size": 105.7, "mean_absolute_difference_in_changes_between_members_as_percent_of_their_mean_size": null}, "RPBE against r²SCAN+rVV10": {"on_each_member's_sign": {"agree": 2, "disagree": 0}, "on_each_pair's_order": {"agree": 0, "disagree": 0, "too_close_to_tell": 1}, "mean_difference": 0.93, "mean_absolute_difference_as_percent_of_the_mean_size": 531.4, "mean_absolute_difference_in_changes_between_members_as_percent_of_their_mean_size": null}}}, {"quantity": "the energy for the atom to leave with its ligands, in eV", "methods_and_checks": ["A model of a step in thermal atomic layer etching. Materials and reagents are varied systematically, so this pair needn't be a known or workable etch. Each value is the energy of its equation's right side less the left, so a large positive one is a very unfavourable step. What isn't in square brackets is a gas. Each gas is the one written molecule, though some would condense or form dimers, as those of Al and Ga do strongly. Plane-wave PAW DFT, with no zero-point terms. Learned potentials proposed the structures, r²SCAN+rVV10 converged them, and any other method is a single point on those. RPBE has no dispersion term, so can put a state that dispersion binds, as it does a large adsorbed molecule, far too high. This sort missed our check against the temperatures at which chlorosilanes and TiCl₄ begin to etch fluoride powders, which tests only an order. Over 17 cases, the energy of an atom's whole removal from one flat face in r²SCAN+rVV10 put 28 of 38 like pairs (74%) in the measured order, where the mark was 75% and chance gives 50%. Those cases rest on seven slabs, and no other ligand or sort of surface was tested. With two or more ligands on the atom, one search alone can miss a far lower form. "], "members": [{"member": "1", "note": "[Ni with 1 acac] → [vacancy] + NiCl(acac). HSE06-D3(BJ) is less sure here.", "r²SCAN+rVV10": 2.94, "HSE06-D3(BJ)": 2.74, "rev-vdW-DF2": 2.31, "RPBE": 0.54, "ωB97M-V": 3.05}, {"member": "2", "note": "[Ni with 2 acac] → [vacancy] + Ni(acac)₂. In r²SCAN+rVV10 another spin of Ni(acac)₂ lies within 0.3 eV, which the other methods didn't calculate and may prefer. The Ni ion's spin changes, on which methods differ much. HSE06-D3(BJ), RPBE and rev-vdW-DF2 are less sure here.", "r²SCAN+rVV10": 2.35, "HSE06-D3(BJ)": 2.38, "rev-vdW-DF2": 1.15, "RPBE": -1.13}], "agreement": {"margin": 0.03, "all methods but RPBE": {"on_each_member's_sign": {"agree": 2, "disagree": 0}, "on_each_pair's_order": {"agree": 1, "disagree": 0}}, "all methods": {"on_each_member's_sign": {"agree": 1, "disagree": 1}, "on_each_pair's_order": {"agree": 1, "disagree": 0}}, "HSE06-D3(BJ) against r²SCAN+rVV10": {"on_each_member's_sign": {"agree": 2, "disagree": 0}, "on_each_pair's_order": {"agree": 1, "disagree": 0}, "mean_difference": -0.085, "mean_absolute_difference_as_percent_of_the_mean_size": 4.3, "mean_absolute_difference_in_changes_between_members_as_percent_of_their_mean_size": 39.0}, "rev-vdW-DF2 against r²SCAN+rVV10": {"on_each_member's_sign": {"agree": 2, "disagree": 0}, "on_each_pair's_order": {"agree": 1, "disagree": 0}, "mean_difference": -0.915, "mean_absolute_difference_as_percent_of_the_mean_size": 34.6, "mean_absolute_difference_in_changes_between_members_as_percent_of_their_mean_size": 96.6}, "RPBE against r²SCAN+rVV10": {"on_each_member's_sign": {"agree": 1, "disagree": 1}, "on_each_pair's_order": {"agree": 1, "disagree": 0}, "mean_difference": -2.94, "mean_absolute_difference_as_percent_of_the_mean_size": 111.2, "mean_absolute_difference_in_changes_between_members_as_percent_of_their_mean_size": 183.1}}}, {"quantity": "the energy of the whole removal from this site, in eV", "methods_and_checks": ["A model of a step in thermal atomic layer etching. Materials and reagents are varied systematically, so this pair needn't be a known or workable etch. Each value is the energy of its equation's right side less the left, so a large positive one is a very unfavourable step. What isn't in square brackets is a gas. Each gas is the one written molecule, though some would condense or form dimers, as those of Al and Ga do strongly. Plane-wave PAW DFT, with no zero-point terms. Learned potentials proposed the structures, r²SCAN+rVV10 converged them, and any other method is a single point on those. RPBE has no dispersion term, so can put a state that dispersion binds, as it does a large adsorbed molecule, far too high. This sort missed our check against the temperatures at which chlorosilanes and TiCl₄ begin to etch fluoride powders, which tests only an order. Over 17 cases, the energy of an atom's whole removal from one flat face in r²SCAN+rVV10 put 28 of 38 like pairs (74%) in the measured order, where the mark was 75% and chance gives 50%. Those cases rest on seven slabs, and no other ligand or sort of surface was tested. With two or more ligands on the atom, one search alone can miss a far lower form. "], "members": [{"member": "1", "note": "[surface] + Hacac → [vacancy] + NiCl(acac) + HCl.", "r²SCAN+rVV10": 3.1, "HSE06-D3(BJ)": 3.03, "rev-vdW-DF2": 2.61, "RPBE": 1.38, "ωB97M-V": 3.12}, {"member": "2", "note": "[surface] + 2 Hacac → [vacancy] + Ni(acac)₂ + 2 HCl. In r²SCAN+rVV10 another spin of Ni(acac)₂ lies within 0.3 eV, which the other methods didn't calculate and may prefer. The Ni ion's spin changes, on which methods differ much. RPBE and rev-vdW-DF2 are less sure here.", "r²SCAN+rVV10": 2.71, "HSE06-D3(BJ)": 3.0, "rev-vdW-DF2": 1.87, "RPBE": 1.08, "ωB97M-V": 2.96}], "agreement": {"margin": 0.03, "all methods but RPBE": {"on_each_member's_sign": {"agree": 2, "disagree": 0}, "on_each_pair's_order": {"agree": 0, "disagree": 0, "too_close_to_tell": 1}}, "all methods": {"on_each_member's_sign": {"agree": 2, "disagree": 0}, "on_each_pair's_order": {"agree": 0, "disagree": 0, "too_close_to_tell": 1}}, "HSE06-D3(BJ) against r²SCAN+rVV10": {"on_each_member's_sign": {"agree": 2, "disagree": 0}, "on_each_pair's_order": {"agree": 0, "disagree": 0, "too_close_to_tell": 1}, "mean_difference": 0.11, "mean_absolute_difference_as_percent_of_the_mean_size": 6.2, "mean_absolute_difference_in_changes_between_members_as_percent_of_their_mean_size": 92.3}, "rev-vdW-DF2 against r²SCAN+rVV10": {"on_each_member's_sign": {"agree": 2, "disagree": 0}, "on_each_pair's_order": {"agree": 1, "disagree": 0}, "mean_difference": -0.665, "mean_absolute_difference_as_percent_of_the_mean_size": 22.9, "mean_absolute_difference_in_changes_between_members_as_percent_of_their_mean_size": 89.7}, "ωB97M-V against r²SCAN+rVV10": {"on_each_member's_sign": {"agree": 2, "disagree": 0}, "on_each_pair's_order": {"agree": 1, "disagree": 0}, "mean_difference": 0.135, "mean_absolute_difference_as_percent_of_the_mean_size": 4.6, "mean_absolute_difference_in_changes_between_members_as_percent_of_their_mean_size": 59.0}, "RPBE against r²SCAN+rVV10": {"on_each_member's_sign": {"agree": 2, "disagree": 0}, "on_each_pair's_order": {"agree": 1, "disagree": 0}, "mean_difference": -1.68, "mean_absolute_difference_as_percent_of_the_mean_size": 57.7, "mean_absolute_difference_in_changes_between_members_as_percent_of_their_mean_size": 23.1}}}, {"quantity": "the energy of the whole removal from the bulk crystal, in eV", "methods_and_checks": ["A model of a step in thermal atomic layer etching. Materials and reagents are varied systematically, so this pair needn't be a known or workable etch. Each value is the energy of its equation's right side less the left, so a large positive one is a very unfavourable step. What isn't in square brackets is a gas. Each gas is the one written molecule, though some would condense or form dimers, as those of Al and Ga do strongly. Plane-wave PAW DFT, with no zero-point terms. Learned potentials proposed the structures, r²SCAN+rVV10 converged them, and any other method is a single point on those. RPBE has no dispersion term, so can put a state that dispersion binds, as it does a large adsorbed molecule, far too high. This sort missed our check against the temperatures at which chlorosilanes and TiCl₄ begin to etch fluoride powders, which tests only an order. Over 17 cases, the energy of an atom's whole removal from one flat face in r²SCAN+rVV10 put 28 of 38 like pairs (74%) in the measured order, where the mark was 75% and chance gives 50%. Those cases rest on seven slabs, and no other ligand or sort of surface was tested. With two or more ligands on the atom, one search alone can miss a far lower form. "], "members": [{"member": "1", "note": "[Ni's share of the crystal] + Hacac → NiCl(acac) + HCl.", "r²SCAN+rVV10": 2.29, "HSE06-D3(BJ)": 2.29, "rev-vdW-DF2": 1.89, "RPBE": 0.88, "ωB97M-V": 2.28}, {"member": "2", "note": "[Ni's share of the crystal] + 2 Hacac → Ni(acac)₂ + 2 HCl. In r²SCAN+rVV10 another spin of Ni(acac)₂ lies within 0.3 eV, which the other methods didn't calculate and may prefer. The Ni ion's spin changes, on which methods differ much.", "r²SCAN+rVV10": 1.9, "HSE06-D3(BJ)": 2.26, "rev-vdW-DF2": 1.15, "RPBE": 0.58, "ωB97M-V": 2.11}], "agreement": {"margin": 0.03, "all methods but RPBE": {"on_each_member's_sign": {"agree": 2, "disagree": 0}, "on_each_pair's_order": {"agree": 0, "disagree": 0, "too_close_to_tell": 1}}, "all methods": {"on_each_member's_sign": {"agree": 2, "disagree": 0}, "on_each_pair's_order": {"agree": 0, "disagree": 0, "too_close_to_tell": 1}}, "HSE06-D3(BJ) against r²SCAN+rVV10": {"on_each_member's_sign": {"agree": 2, "disagree": 0}, "on_each_pair's_order": {"agree": 0, "disagree": 0, "too_close_to_tell": 1}, "mean_difference": 0.18, "mean_absolute_difference_as_percent_of_the_mean_size": 8.6, "mean_absolute_difference_in_changes_between_members_as_percent_of_their_mean_size": 92.3}, "rev-vdW-DF2 against r²SCAN+rVV10": {"on_each_member's_sign": {"agree": 2, "disagree": 0}, "on_each_pair's_order": {"agree": 1, "disagree": 0}, "mean_difference": -0.575, "mean_absolute_difference_as_percent_of_the_mean_size": 27.4, "mean_absolute_difference_in_changes_between_members_as_percent_of_their_mean_size": 89.7}, "ωB97M-V against r²SCAN+rVV10": {"on_each_member's_sign": {"agree": 2, "disagree": 0}, "on_each_pair's_order": {"agree": 1, "disagree": 0}, "mean_difference": 0.1, "mean_absolute_difference_as_percent_of_the_mean_size": 5.3, "mean_absolute_difference_in_changes_between_members_as_percent_of_their_mean_size": 56.4}, "RPBE against r²SCAN+rVV10": {"on_each_member's_sign": {"agree": 2, "disagree": 0}, "on_each_pair's_order": {"agree": 1, "disagree": 0}, "mean_difference": -1.36, "mean_absolute_difference_as_percent_of_the_mean_size": 65.2, "mean_absolute_difference_in_changes_between_members_as_percent_of_their_mean_size": 23.1}}}]}